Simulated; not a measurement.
{"formula": "Pb2PtPuO6", "space_group": "C2/m", "property": "relaxed structure and formation energy", "method": {"name": "r²SCAN+U (U = 1 eV on Pu)", "program": "dft", "known_error": "On 18 oxides and halides of Np and Pu in our tests, each left out of the fit of its elements' energies, it missed measured formation enthalpies by 0.04 eV per atom on average, but, partly against estimated enthalpies, it put some halides 0.05 to 0.27 too low."}, "notes": ["A learned potential took the relaxation's first steps, and DFT finished it. No distortion of lower symmetry was looked for, except any that an order of spins or orbitals brings, so the crystal may be unstable against one.", "The values with spin–orbit coupling rest on a further run, with no atom moved and the spins started along c. All the others leave it out. Without spin–orbit coupling, the formation energy of a compound of Pb or Bi is probably too low.", "The hull is built from a list of measured and predicted phases of these elements, in the same method. Most of those were relaxed by a learned potential and then loosely by DFT, which in a few left the potential's cell as it was.", "The energies of the metals with a U, and of O₂, F₂ and Cl₂, each have a shift that is fitted to measured formation enthalpies.", "The density takes Pu's mass number as 244.", "A label such as O1 counts that element's sites, in the structure's order.", "The formation energy is relative to fcc Pb, fcc Pt, Pu's fitted energy and O₂'s fitted energy.", "Our list of phases has no other structure of this formula, so none was compared.", "The moments on plutonium are the spins alone, without the orbital moment, which opposes the spin and is usually as large or larger. The real moments on plutonium, and their order, may be quite different, or they may vanish.", "Plutonium has no stable isotope, so this crystal is radioactive.", "The formation energy isn't corrected for spin–orbit coupling.", "r²SCAN+U can choose the wrong magnetic order, or give one to a crystal that really has none."], "caution": "Some of these results are doubtful; see the notes after them.", "structure": {"cell": {"a": 11.31, "b": 5.619, "c": 5.336, "beta": 113.8}, "sites": [["Pb", "4i", 0.2405, 0, 0.7104], ["Pt", "2a", 0, 0, 0], ["Pu", "2d", 0, 0.5, 0.5], ["O", "4i", 0.3329, 0, 0.2167], ["O", "8j", 0.0896, 0.2411, 0.284]], "relaxed_in": "r²SCAN+U (U = 1 eV on Pu)", "before_relaxation": {"source": "a calculated one from the Alexandria database", "space_group": "C2/m", "cell": {"a": 11.065, "b": 5.789, "c": 5.096, "beta": 108.13}, "sites": [["Pb", "4i", 0.2229, 0, 0.7049], ["Pt", "2a", 0, 0, 0], ["Pu", "2d", 0, 0.5, 0.5], ["O", "4i", 0.3376, 0, 0.2253], ["O", "8j", 0.0841, 0.2355, 0.296]]}}, "values": {"formation_energy_eV_per_atom": -1.713, "energy_above_hull_meV_per_atom": 149, "band_gap_eV": 0.0, "states_at_fermi_level_per_eV_per_atom": 0.11, "unenhanced_sommerfeld_coefficient_mJ_per_K2_per_mol_of_atoms": 0.26, "density_g_per_cm3": 10.16, "volume_Å3_per_atom": 15.51, "magnetic_order": "antiferromagnetic", "kind_of_order_is_decided_in_this_method": true, "net_moment_μB_per_formula_unit": 0.0, "band_gap_with_spin_orbit_eV": 0.0, "states_at_fermi_level_with_spin_orbit_per_eV_per_atom": 0.18, "dimensions_of_bonding": 3, "is_polar": false, "nearest_neighbours_Å": {"Pu–O": 1.88, "Pt–O": 1.98, "Pb–O": 2.4}, "neighbours": {"Pb": "7 O (5 at 2.40 to 2.61 and 2 at 3.00 Å) [1 more O at 3.20 Å]", "Pt": "4 O at 1.98 Å [PtO₄ square, angles 86 to 94°]", "Pu": "6 O (2 at 1.88 and 4 at 2.33 Å, the nearest two 180° apart) [PuO₆ octahedron, uneven bonds, angles 77 to 103°]", "O1": "1 Pu at 1.88 Å and 3 Pb (1 at 2.47 and 2 at 3.00 Å)", "O2": "1 Pt at 1.98 Å, 1 Pu at 2.33 Å and 2 Pb at 2.40 and 2.61 Å"}, "shortest_distances_of_other_pairs_Å": {"Pb–Pu": 3.54, "Pb–Pt": 3.63, "Pb–Pb": 3.66, "Pt–Pu": 3.87}, "lowest_mixture_of_other_formulas": [{"formula": "Pb4Pt4O13", "space_group": "F-43m", "share_of_atoms": 0.35, "formation_energy_eV_per_atom": -1.028, "structure_is_from": "our own calculations"}, {"formula": "PuO2", "space_group": "Fm-3m", "share_of_atoms": 0.3, "formation_energy_eV_per_atom": -3.613, "structure_is_from": "the Materials Project"}, {"formula": "PbO", "space_group": "P4/nmm", "share_of_atoms": 0.233, "formation_energy_eV_per_atom": -1.322, "structure_is_from": "the Materials Project"}, {"formula": "PbPt2O4", "space_group": "P-1", "share_of_atoms": 0.117, "formation_energy_eV_per_atom": -0.943, "structure_is_from": "the Materials Project"}], "energy_above_that_mixture_meV_per_atom": 149}, "notes_on_the_results": {"notes": ["The states at the Fermi level are averaged over about 0.1 eV. Its bands overlap so little that this average may be what gives it most of them, so they and the Sommerfeld coefficient are only rough.", "Through its 7 O, Pb shares edges with 4 Pb, 1 Pt and 3 Pu, and corners with 2 Pb, 2 Pt and 1 Pu. Through its 4 O, Pt shares edges with 2 Pb, and corners with 4 Pb and 4 Pu. Through its 6 O, Pu shares edges with 6 Pb, and corners with 2 Pb and 4 Pt.", "In its magnetic order, a distortion shifts atoms by up to 0.01 Å, which is averaged out in the structure that is given.", "Occupations of the f shells' natural orbitals, out of 1 for each spin, with U = 1 eV on Pu: Pu, majority 0.99 × 2, 0.97, 0.60, 0.27, 0.24, 0.10 and minority 0.36, 0.16 × 2, 0.08, 0.05, 0.03, 0.01. These 5f orbitals are found without spin–orbit coupling, which would mix them, so the real states are combinations of them.", "The electrons with a U may settle in several states, and this is the lowest that a search found in this cell.", "Any gap is under 0.05 eV, as the valence and conduction bands touch or nearly do.", "With spin–orbit coupling any gap is at most 0.02 eV.", "The crystal comes out as a metal with its U, which suits insulators: a U favours moments, and an order of charges or orbitals that would open a gap can be missed."]}, "run_times": {"relaxation_and_ground_state": ["The learned potential PET-OMat, first guess at the structure, which DFT may not use (10 atoms): 9 s on 4 vCPUs (AMD EPYC).", "r²SCAN+U single point, 6 runs (10 atoms): from 28 s (135 k-points, light settings) to 1.8 min (128 k-points, spin-polarised, light settings) on 4 vCPUs (Intel Xeon), summing to 7.5 min.", "r²SCAN+U single point, 12 runs (spin-polarised): from 23 s (20 atoms, 3×3×3 k-mesh, light settings) to 3.2 min (20 atoms, 300 k-points) on 16 vCPUs (Intel Xeon), summing to 15 min.", "r²SCAN+U search for the lowest filling of the orbitals, 2 runs (spin-polarised, light settings): 29 s (10 atoms, 24 k-points) and 97 s (20 atoms, 8 k-points) on 4 vCPUs (Intel Xeon).", "r²SCAN+U relaxation, 5 runs: from 17 s (10 atoms, 135 k-points, 2 steps) to 9.9 min (20 atoms, 144 k-points, spin-polarised, 7 steps) on 16 vCPUs (Intel Xeon), summing to 16 min.", "r²SCAN+U single point with band energies, 3 runs (20 atoms, 300 k-points, spin-polarised): from 3.1 min (bands at 67 k-points) to 8.6 min (bands at 411 k-points) on 16 vCPUs (Intel Xeon), summing to 17 min.", "r²SCAN+U single point with density of states (20 atoms, 64 k-points, 512-point k-mesh for the density of states, spin-polarised): 1.9 min on 16 vCPUs (Intel Xeon).", "r²SCAN+U+SOC single point with density of states (20 atoms, 64 k-points, 512-point k-mesh for the density of states): 22 min on 32 vCPUs (Intel Xeon).", "r²SCAN+U+SOC single point with band energies, 2 runs (20 atoms, 64 k-points): 12 min (bands at 14 k-points) and 70 min (with a search for the band edges over many further k-points) on 16 vCPUs (Intel Xeon).", "Together these used 48 vCPU-hours."]}}